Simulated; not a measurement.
{"material": "amorphous Sb₂₈Si₂₇Se₃₅Te₁₀", "family": "infrared chalcogenide glasses", "design": {"base": "Se", "second": "Sb", "second_percent": 28, "third": "Te", "third_percent": 10, "fourth": "Si", "fourth_percent": 27}, "nominal_atomic_percent": {"Sb": 28.0, "Se": 35.0, "Si": 27.0, "Te": 10.0}, "method": "One cell of this glass, which learned potentials quenched from the melt and DFT then relaxed. One cell's values scatter about the glass's. The melts were cooled under a load, which was chosen to bring six trial glasses near their measured densities. So fast a quench leaves more disorder than a real glass has, and the composition may really crystallise or unmix. VASP then calculated the cells in r²SCAN+rVV10 at one k-point, without spin. A cell counts as relaxed if no force is over 0.15 eV/Å. A learned potential proposes how the ions follow a strain or a field, and directions in which it slides are pinned. That can leave one cell's modulus a fifth too high. The moduli are Voigt's averages, an upper bound. Neighbours are counted within 0.4 Å of the sum of their covalent radii but not across four-membered rings, and their means are over the atoms. The mean bond length averages each kind of bond's median. The formation energy is from the elements' crystals and molecules, whose runs had their own cutoff and k-meshes, with no correction. The electrons' responses are plain r²SCAN's. The spectrum is of independent electrons on a finer mesh, with the empty bands raised by HSE06's shift. Tauc's line is fitted where α is 100,000 to 400,000 per cm. The index is at 1550 nm, from that spectrum alone. The index leaves out the defects' absorption, below the Tauc gap or under 0.25 eV in r²SCAN. A nearly gapless cell's index can be a fifth from the others'.", "check_against_measurements": {"summary": "Against measurements on chalcogenide films and glasses, this method's mean error, and its root-mean-square error in a change, were: density 3% low and 4% (32 cases, and 1 with no value); Young's modulus 14% low and 20% (32 cases); index 7% high and 11% (18 cases); dielectric constant κ 4% high and 24% (8 cases, and 2 with no value); Tauc gap 22% low and 29% (27 cases). Over amorphous materials of all sorts, they were 1% high and 2% for 50 bond lengths, and 1% high and 13% for 53 coordination numbers. Between like materials the Tauc gap did no better than predicting no change. There were too few cases to judge dielectric constant κ. No formation energy or thermal conductivity was compared.", "properties": {"density": {"bar": "met", "least_change_taken_as_resolved": "10%"}, "Young's modulus": {"bar": "missed, with an error in a change of 20%, against a bar of 13% and 44% for predicting no change", "least_change_taken_as_resolved": "22%"}, "refractive index": {"bar": "missed, with an error in a change of 11%, against a bar of 3.5% and 22% for predicting no change", "least_change_taken_as_resolved": "13%"}, "mean bond length": {"bar": "missed, with an error in a change of 2.7% among films, against a bar of 2% and 22% for predicting no change", "least_change_taken_as_resolved": "4%"}, "mean coordination number": {"bar": "missed, with an error in a change of 13% (15% among films), against a bar of 10% and 69% for predicting no change", "least_change_taken_as_resolved": "17%"}}, "failed": {"Tauc gap, between like materials": "an error in a change of 29%, against a bar of 9% and 24% for predicting no change"}}, "atoms_in_the_cell": {"Sb": 28, "Se": 35, "Si": 27, "Te": 10}, "density_g_per_cm3": 4.42, "youngs_modulus_gpa": 24.345, "mean_coordination": 2.82, "mean_bond_length_angstrom": 2.526, "formation_energy_ev_per_atom": -0.137, "bulk_modulus_gpa": 16.528, "shear_modulus_gpa": 9.703, "failures": [], "structure_from_the_learned_potential": {"cubic_cell_side_angstrom": 14.58, "positions_angstrom": {"Sb": [[13.757, 9.937, 3.026], [3.474, 11.745, 10.223], [4.349, 8.457, 6.024], [11.288, 12.348, 10.715], [7.43, 1.37, 12.804], [5.707, 2.806, 3.995], [4.859, 11.599, 12.787], [13.19, 13.641, 2.477], [13.948, 9.087, 6.778], [14.238, 11.074, 14.089], [12.903, 13.07, 6.224], [0.693, 7.672, 3.892], [9.274, 7.856, 2.487], [10.621, 7.383, 5.002], [6.022, 8.972, 12.155], [11.868, 9.991, 5.122], [6.646, 4.095, 12.789], [10.688, 13.298, 8.048], [11.924, 8.136, 1.242], [3.218, 9.044, 3.412], [0.58, 6.921, 1.086], [6.378, 0.834, 6.014], [12.409, 8.517, 9.21], [0.196, 11.644, 7.852], [9.198, 0.474, 5.483], [5.844, 0.176, 0.48], [3.772, 13.201, 2.252], [12.025, 9.453, 13.282]], "Se": [[4.802, 5.544, 9.864], [6.973, 3.147, 7.923], [2.955, 2.627, 8.056], [8.611, 12.777, 12.912], [2.327, 8.029, 7.714], [7.824, 4.368, 4.379], [9.742, 11.953, 3.54], [3.4, 6.293, 13.016], [1.19, 5.345, 10.016], [10.675, 2.449, 2.191], [1.48, 3.978, 4.664], [7.518, 6.549, 7.508], [3.984, 11.113, 6.386], [6.244, 13.305, 4.328], [6.214, 0.26, 10.799], [3.275, 3.632, 0.72], [13.203, 1.724, 9.79], [11.518, 4.975, 10.768], [3.122, 2.643, 11.663], [14.317, 0.744, 6.373], [2.157, 0.641, 2.751], [13.724, 5.583, 7.255], [7.274, 12.597, 7.664], [1.385, 13.148, 11.119], [14.013, 3.05, 1.76], [10.443, 4.432, 7.067], [2.224, 12.81, 0.197], [10.092, 9.342, 8.269], [11.45, 13.438, 0.522], [9.72, 1.863, 10.174], [7.228, 9.755, 5.112], [11.446, 2.108, 13.333], [14.497, 4.197, 12.972], [4.519, 5.321, 5.988], [0.382, 0.753, 13.654]], "Si": [[13.274, 10.912, 9.885], [6.121, 11.652, 5.897], [9.54, 13.448, 1.804], [12.886, 2.179, 5.313], [6.763, 12.721, 11.498], [13.84, 4.363, 5.325], [2.989, 5.94, 0.687], [13.58, 2.492, 14.133], [11.291, 1.15, 8.615], [10.853, 2.214, 6.539], [9.138, 0.934, 2.894], [1.347, 5.976, 7.816], [11.616, 2.715, 11.106], [8.309, 10.222, 3.095], [2.539, 4.388, 6.64], [3.025, 4.027, 9.88], [12.63, 5.535, 12.68], [12.648, 1.628, 2.994], [4.069, 4.104, 13.209], [0.793, 14.352, 1.109], [9.479, 10.483, 10.142], [0.371, 11.15, 11.538], [7.107, 1.826, 2.047], [7.683, 12.893, 0.439], [5.799, 5.121, 7.891], [8.247, 4.555, 6.602], [7.355, 11.362, 9.616]], "Te": [[5.754, 9.431, 9.384], [12.42, 5.655, 3.613], [6.615, 10.737, 1.242], [10.998, 5.679, 14.521], [1.781, 9.334, 0.263], [4.716, 6.963, 2.219], [13.923, 7.637, 12.297], [7.651, 4.01, 0.818], [2.085, 9.423, 10.89], [8.851, 8.956, 12.087]]}}, "structure_relaxed_by_dft": {"cubic_cell_side_angstrom": 14.555, "positions_angstrom": {"Sb": [[13.695, 9.932, 3.077], [3.475, 11.766, 10.182], [4.347, 8.462, 5.934], [11.217, 12.422, 10.707], [7.512, 1.333, 12.853], [5.696, 2.811, 3.965], [4.841, 11.53, 12.748], [13.146, 13.626, 2.449], [13.876, 9.063, 6.905], [14.181, 11.047, 14.103], [12.842, 13.064, 6.212], [0.733, 7.648, 3.868], [9.272, 7.87, 2.438], [10.557, 7.351, 4.995], [5.979, 8.906, 12.083], [11.794, 9.936, 5.208], [6.678, 4.073, 12.737], [10.642, 13.278, 8.053], [11.991, 8.062, 1.287], [3.212, 9.109, 3.301], [0.588, 6.859, 1.101], [6.358, 0.876, 6.034], [12.246, 8.538, 9.314], [0.13, 11.674, 7.881], [9.183, 0.495, 5.446], [5.747, 0.241, 0.413], [3.684, 12.923, 2.382], [12.01, 9.375, 13.269]], "Se": [[4.826, 5.58, 9.836], [6.988, 3.168, 7.918], [3.02, 2.613, 8.051], [8.597, 12.752, 12.923], [2.366, 7.997, 7.702], [7.857, 4.296, 4.35], [9.732, 11.942, 3.532], [3.357, 6.247, 13.041], [1.206, 5.322, 9.992], [10.637, 2.466, 2.135], [1.463, 3.931, 4.645], [7.526, 6.569, 7.435], [3.975, 11.077, 6.404], [6.171, 13.32, 4.341], [6.226, 0.28, 10.84], [3.353, 3.597, 0.758], [13.204, 1.702, 9.698], [11.557, 4.935, 10.703], [3.157, 2.634, 11.637], [14.278, 0.737, 6.395], [2.114, 0.421, 2.948], [13.707, 5.536, 7.261], [7.193, 12.632, 7.675], [1.391, 13.145, 11.096], [13.976, 3.092, 1.751], [10.459, 4.444, 7.062], [2.219, 12.713, 0.216], [10.038, 9.455, 8.19], [11.396, 13.388, 0.487], [9.72, 1.883, 10.128], [7.227, 9.737, 5.112], [11.5, 2.008, 13.275], [14.505, 4.181, 12.922], [4.521, 5.289, 5.931], [0.528, 0.797, 13.709]], "Si": [[13.189, 10.951, 9.913], [6.111, 11.64, 5.9], [9.499, 13.436, 1.796], [12.87, 2.163, 5.273], [6.744, 12.696, 11.505], [13.803, 4.331, 5.319], [3.038, 5.909, 0.758], [13.599, 2.482, 14.094], [11.262, 1.147, 8.57], [10.849, 2.227, 6.499], [9.101, 0.958, 2.86], [1.371, 5.954, 7.785], [11.646, 2.68, 11.066], [8.293, 10.228, 3.08], [2.547, 4.343, 6.61], [3.073, 4.039, 9.865], [12.631, 5.519, 12.625], [12.616, 1.649, 2.948], [4.104, 4.082, 13.2], [0.823, 14.282, 1.156], [9.434, 10.529, 10.102], [0.33, 11.158, 11.542], [7.074, 1.836, 1.994], [7.602, 12.927, 0.451], [5.802, 5.145, 7.849], [8.262, 4.553, 6.572], [7.299, 11.355, 9.602]], "Te": [[5.733, 9.39, 9.324], [12.381, 5.635, 3.594], [6.578, 10.733, 1.249], [10.921, 5.674, 14.397], [1.755, 9.271, 0.222], [4.811, 7.03, 2.2], [13.942, 7.627, 12.209], [7.587, 4.082, 0.833], [2.043, 9.438, 10.817], [8.822, 8.986, 12.074]]}}, "run_times": ["melt and quench on a learned NEP in LAMMPS, and an anneal on PET-MAD-S 1.6, 6 runs (100 atoms): 1,119 to 1,245 s each on 4 vCPUs (AMD EPYC).", "r²SCAN+rVV10 relaxation in VASP, 6 runs (100 atoms): 448 to 932 s each on 16 vCPUs (AMD EPYC, Intel Xeon).", "r²SCAN response to a field in VASP, with no result, 2 runs: 104 to 108 s each on 16 vCPUs (AMD EPYC).", "r²SCAN+rVV10 elastic constants in VASP, 6 runs (100 atoms): 775 to 1,178 s each on 16 vCPUs (AMD EPYC, Intel Xeon).", "HSE06 levels in VASP, 4 runs (100 atoms): 145 to 199 s each on 16 vCPUs (AMD EPYC, Intel Xeon).", "r²SCAN optical spectrum in VASP, 4 runs (100 atoms): 341 to 1,039 s each on 16 vCPUs (AMD EPYC, Intel Xeon).", "r²SCAN response to a field in VASP, 2 runs (100 atoms): 3,181 to 6,173 s each on 16 vCPUs (AMD EPYC).", "r²SCAN+rVV10 force constants in VASP, 2 runs (100 atoms): 442 to 639 s each on 16 vCPUs (AMD EPYC, Intel Xeon)."]}